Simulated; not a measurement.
{"formula": "C14H20O3S", "space_group": "C2", "property": "Bader charges", "method": {"name": "r²SCAN+rVV10, with Bader's analysis of the density", "program": "our DFT code", "known_error": "In our tests on over 100 crystals, our DFT code's and VASP's mean charges of an element differed by 0.01 e in the median, and by about 0.3 e at most, in perchlorates, where our DFT code's match a calculation with all the electrons."}, "notes": ["Sites are numbered by element in the order of the structure's list, and are given only where an element's atoms differ by 0.05 e or more.", "A Bader charge is not an oxidation state: in a salt it's usually smaller, and in an alloy it also counts how the atoms share the space.", "Our own script averages the atoms' charges, and gives any maximum of the density on a bond between two like atoms of a non-metal or metalloid to those atoms.", "The remaining notes are on the crystal's structure and ground state.", "In a crystal of molecules, the gap in r²SCAN+rVV10 was typically 35 to 45% narrower than by G₀W₀ in our tests."], "structure": {"cell": {"a": 16.615, "b": 9.547, "c": 8.598, "beta": 89.25}, "sites": [["C", "4c", 0.0046, 0.0024, 0.245], ["C", "4c", 0.03, 0.1357, 0.1977], ["C", "4c", 0.0533, 0.8875, 0.2085], ["C", "4c", 0.0728, 0.9831, 0.6665], ["C", "4c", 0.1012, 0.1539, 0.114], ["C", "4c", 0.1022, 0.5753, 0.9537], ["C", "4c", 0.1156, 0.5774, 0.4079], ["C", "4c", 0.1252, 0.9037, 0.1266], ["C", "4c", 0.1292, 0.3347, 0.5155], ["C", "4c", 0.138, 0.5, 0.8187], ["C", "4c", 0.148, 0.0369, 0.078], ["C", "4c", 0.1497, 0.4887, 0.5378], ["C", "4c", 0.1882, 0.6068, 0.9051], ["C", "4c", 0.2402, 0.5088, 0.5482], ["H", "4c", -0.0073, 0.2261, 0.2249], ["H", "4c", 0.0345, 0.7839, 0.2459], ["H", "4c", 0.0505, 0.5643, 0.4009], ["H", "4c", 0.0904, 0.873, 0.6623], ["H", "4c", 0.0596, 0.6577, 0.9284], ["H", "4c", 0.0676, 0.02, 0.5465], ["H", "4c", 0.0641, 0.3202, 0.5138], ["H", "4c", 0.0918, 0.5179, 0.0608], ["H", "4c", 0.1211, 1.0436, 0.7187], ["H", "4c", 0.1292, 0.6878, 0.4282], ["H", "4c", 0.1205, 0.2569, 0.0757], ["H", "4c", 0.1545, 0.2698, 0.6072], ["H", "4c", 0.1435, 0.5467, 0.2977], ["H", "4c", 0.1635, 0.8149, 0.1013], ["H", "4c", 0.1541, 0.3903, 0.8329], ["H", "4c", 0.1539, 0.2983, 0.4042], ["H", "4c", 0.2005, 0.7066, 0.8496], ["H", "4c", 0.2324, -0.019, 0.5636], ["H", "4c", 0.2335, 0.9423, 0.3625], ["H", "4c", 0.255, 0.6179, 0.5728], ["O", "4c", 0.1081, 0.5411, 0.6765], ["O", "4c", 0.2236, 0.1722, 0.8581], ["O", "4c", 0.2409, 0.4224, 0.0996], ["S", "4c", 0.2366, 0.0572, 0.9652]], "relaxed_in": "r²SCAN+rVV10", "starting_structure": "a measured one from the Crystallography Open Database"}, "values": {"mean_charges_e": {"C": 0.02, "H": 0.05, "O": -1.3, "S": 2.63}, "charges_of_unlike_sites_e": {"C1": -0.01, "C2": -0.02, "C3": -0.03, "C4": -0.03, "C5": -0.02, "C6": -0.06, "C7": -0.02, "C8": -0.02, "C9": -0.03, "C10": 0.56, "C11": -0.22, "C12": 0.49, "C13": -0.27, "C14": -0.03, "H1": 0.05, "H2": 0.05, "H3": 0.02, "H4": 0.03, "H5": 0.07, "H6": 0.04, "H7": 0.0, "H8": 0.07, "H9": 0.05, "H10": 0.01, "H11": 0.09, "H12": 0.03, "H13": 0.02, "H14": 0.11, "H15": 0.1, "H16": 0.02, "H17": 0.14, "H18": 0.03, "H19": 0.02, "H20": 0.01, "O1": -1.13, "O2": -1.38, "O3": -1.39}, "mean_basin_volumes_Å3": {"C": 10.0, "H": 6.8, "O": 16.6, "S": 6.8}}, "ground_state": {"method": "r²SCAN+rVV10", "program": "our DFT code", "energy_above_hull_meV_per_atom": 171, "magnetic_order": "none"}, "notes_on_the_results": {"notes": ["The basins leave out 3% of the cell, where the density is under 0.001 electrons per bohr³.", "The remaining notes are on the crystal's structure and ground state.", "Its volume ends 8% smaller than in the measured structure from which it began. The calculation leaves out thermal and zero-point expansion."]}, "run_times": {"this_property": ["Our DFT code, r²SCAN+rVV10 single point with Bader charges (76 atoms, 72 k-points): 31 s on 16 vCPUs (AMD EPYC)."]}}